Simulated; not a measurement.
{"property": "binding energies and charge levels of a defect pair", "host": "bulk 2H-MoS₂", "formula": "MoS2", "space_group": "P6_3/mmc", "defect": "Cl on a site of S next to P on a site of S", "symbol": "Cl_S–P_S", "method": "The defects' values and the gaps are calculated by DFT, and not measured. The main ones are the hybrid HSE06's, with r²SCAN's beside them where those were obtained. The program is the DFT code, a plane-wave PAW code, at 420 eV, with one mean-value k-point in each supercell. In every functional the cell is held at the measured lattice, and the host's sites and the distances between them are r²SCAN's. At each charge r²SCAN relaxed many starts in the small cell (sites, bonds made or broken, spins and random moves), and the best of those in the main cell. HSE06 then relaxed the best few at the charges that might be stable, with further starts where a carrier might settle on one atom. Charged cells have Kumagai and Oba's correction (Phys. Rev. B 89, 195205), by our own code, with the static permittivity. Band edges are the perfect crystal's in the same functional, a hybrid's from a coarse mesh plus r²SCAN's change to a fine one, and they aren't shifted to the measured gap. As a check of the size, r²SCAN's lowest structures were relaxed again in the large cell. There is no spin–orbit coupling, dispersion term or vibrational energy. Each run's spin is collinear and fixed. Open shells with no net spin were tried only on dangling bonds in a covalent crystal, or where some moments had turned over by themselves. Holes on separate anions were mostly tried only with parallel spins, so their net spin is undecided.", "known_error": "Against 60 measured levels of pairs, most of them in Si and none a deep one in an oxide, this method's HSE06 missed by 0.09 eV on average and by at most 0.42, so close levels or spins may be in the wrong order, and 14 of the 60 came out metastable or at or beyond a band's edge. Against 18 measured binding energies HSE06 missed by 0.21 eV on average and by at most 0.74, nearly always binding too strongly. Other functionals' values weren't checked against measurements. Levels in wide-gap oxides and nitrides are probably less sure, since they move with the share of exact exchange. The large cell moved about 95% of r²SCAN's levels and bindings by 0.09 eV or less, though it tends to move a layered host's further. Searching 61 defects again, with three times the random moves, found a lower state in HSE06 for 5 of them, by 0.2 to 0.5 eV, and at 7 of 183 stable charges.", "definitions": "The two parts are nearest neighbours of their kinds of site, and an interstitial lies beside its partner or on an atom beside it. A binding energy is the separate parts' energy less the pair's, so it's positive where they attract. At a fixed charge the parts share it in the cheapest way that their counted states allow, which may leave a hole (h⁺) or an electron (e⁻) to the crystal. At a given Fermi level each has its own stable charge, and electrons come and go at that level. A neutral defect is the lowest of its neutral state and its charged ones with their carriers given to the crystal, at the band's edge or self-trapped. Each charge has the lowest sites, shape and spin that were found for it, so a level may join states on unlike sites. Levels are thermodynamic. Stable charges, structures and unlabelled values are HSE06's. A level at or just beyond an edge is of a localised state, and may lie inside the real gap, above all where HSE06's is too narrow. Another functional's values are for the same charges, from its own valence band, and may lie outside its own gap. They're left out where no such state was obtained in it, or its lowest isn't counted. A state isn't counted if a carrier has over 30% of its weight spread on the far half of the atoms, so shallow, hydrogen-like levels are missing, and such a donor or acceptor shows as charged across the gap. Nor is one in which the host breaks down at an extreme charge, by joining its anions with more holes than the parts bring or by further atoms leaving their sites, though most that have a milder charge's shape do count, as do most pairs with v_O at +2. Such states weren't searched in full. A state's energy is its cell's less the perfect cell's, with its electrons exchanged at the valence band's top and no reservoir for its atoms. Its nearest atoms are in Å from its middle. An atom's moment is the spin in its share of the cell, which can be a neighbour's dangling bond's. A small v is a vacancy.", "notes_with_values_in_HSE06_unless_they_name_another_method": ["Some of these results are doubtful; see the notes after them."], "band_gap_eV": {"HSE06": 1.44, "r2SCAN": 1.0}, "binding_energies": {"at_fixed_charge": [{"reaction": "Cl_S(+1) + P_S(-1) → Cl_S–P_S(0)", "binding_eV": {"HSE06": 0.5, "r2SCAN": 0.47, "r2SCAN_in_the_large_cell": 0.43}}, {"reaction": "Cl_S(0) + P_S(-1) → Cl_S–P_S(-1)", "binding_eV": {"HSE06": 0.01, "r2SCAN": 0.03, "r2SCAN_in_the_large_cell": 0.07}}], "by_fermi_level_in_HSE06": [{"fermi_level": "the valence band's top", "reaction": "Cl_S(+1) + P_S(-1) → Cl_S–P_S(0)", "binding_eV": {"HSE06": 0.5}}, {"fermi_level": "mid-gap", "reaction": "Cl_S(+1) + P_S(-1) → Cl_S–P_S(0)", "binding_eV": {"HSE06": 0.5}}, {"fermi_level": "the conduction band's bottom", "reaction": "Cl_S(0) + P_S(-1) → Cl_S–P_S(-1)", "binding_eV": {"HSE06": 0.01}}], "between_neutral_defects_in_HSE06": {"binding_eV": {"HSE06": 1.39}, "with_their_carriers_in_the_crystal": ["P_S(-1)"]}, "further_apart_in_r2SCAN": {"charge": 0, "about": "Some pairings beyond nearest neighbours, on the nearest pair's kinds of site, each relaxed once at its spin, with no search. A negative energy means that it's bound more strongly.", "pairings": [{"sites_apart_Å": 4.44, "energy_above_the_nearest_pair_eV": {"r2SCAN": 0.0}}, {"sites_apart_Å": 4.77, "energy_above_the_nearest_pair_eV": {"r2SCAN": 0.28}}, {"sites_apart_Å": 4.77, "energy_above_the_nearest_pair_eV": {"r2SCAN": 0.29}}]}}, "stable_charges_in_HSE06": [0, -1], "charge_transition_levels": [{"transition": "(0/-1)", "above_valence_band_eV": {"HSE06": 1.38, "r2SCAN": 1.13, "r2SCAN_in_the_large_cell": 1.08}, "below_conduction_band_in_HSE06_eV": 0.06}], "parts_alone": {"Cl_S": {"stable_charges_in_HSE06": [1, 0], "charge_transition_levels": [{"transition": "(+1/0)", "above_valence_band_eV": {"HSE06": 0.89, "r2SCAN": 0.69, "r2SCAN_in_the_large_cell": 0.71}, "below_conduction_band_in_HSE06_eV": 0.55}]}, "P_S": {"stable_charges_in_HSE06": [-1], "charge_transition_levels": []}}, "states": [{"method": "HSE06", "charge": 0, "stable_for_fermi_levels_eV": [0.0, 1.38], "net_spin_μB": 0, "structure": "One P lies on a 3-fold site of S, with 3 Mo at 2.43 Å. One Cl lies on a 3-fold site of S, with 3 Mo at 2.44 Å. Those two atoms are 3.18 Å apart.", "energy_eV": {"HSE06": -29.418}, "of_which_Kumagai_Oba_correction_eV": 0, "nearest_atoms": ["P 0.00 0.00 1.59", "Cl 0.00 0.00 -1.59", "Mo -1.60 0.92 0.01", "Mo 1.60 0.92 0.01", "Mo 0.00 -1.84 0.01", "S -1.59 2.72 1.57", "S -1.56 -2.73 1.57", "S 1.56 -2.73 1.57", "S 1.59 2.72 1.57", "S -3.15 0.02 1.57", "S 3.15 0.02 1.57", "S -3.19 -0.01 -1.51", "S 3.19 -0.01 -1.51", "S -1.61 -2.76 -1.51", "S 1.61 -2.76 -1.51", "S 1.59 2.77 -1.51", "S -1.59 2.77 -1.51"], "next_state_found": {"method": "HSE06", "higher_by_eV": {"HSE06": 0.32}, "net_spin_μB": 0, "structure": "One Cl lies on a 3-fold site of S, with 3 Mo at 2.45 Å and 1 S at 3.11 Å. One P lies on a 3-fold site of S, with 3 Mo at 2.43 Å and 1 S at 3.13 Å. Those two atoms are 3.47 Å apart."}}, {"method": "HSE06", "charge": -1, "stable_for_fermi_levels_eV": [1.38, 1.44], "net_spin_μB": 1, "structure": "One P lies on a 3-fold site of S, with 3 Mo at 2.42 to 2.43 Å. One Cl lies on a 3-fold site of S, with 3 Mo at 2.46 to 2.74 Å and 2 S at 3.07 to 3.08 Å. Those two atoms are 3.20 Å apart. Its largest moments, in μB, are 0.75 on Mo and 0.14 on Mo.", "energy_eV": {"HSE06": -28.038}, "of_which_Kumagai_Oba_correction_eV": 0.14, "nearest_atoms": ["P 0.74 1.42 -0.06", "Cl -0.74 -1.42 0.06", "Mo 2.31 2.31 -1.67", "Mo 0.74 -0.42 -1.63", "Mo -0.85 2.31 -1.67", "Mo -0.85 -3.21 -1.63", "Mo -2.51 -0.39 -1.75", "S 2.33 -1.34 -0.12", "S 0.74 -4.12 -0.11", "S 0.74 1.38 -3.19", "S 2.31 4.13 -0.13", "S -0.85 4.13 -0.13", "S 3.90 1.40 -0.13", "S -2.44 1.39 -0.15", "S -2.46 -4.11 -0.11", "S -0.87 -1.35 -3.15", "S -4.02 -1.34 -0.15"]}, {"method": "HSE06", "charge": -2, "stable_for_fermi_levels_eV": null, "net_spin_μB": 0, "structure": "One Cl lies 0.46 Å from a 3-fold site of S, with 3 Mo at 2.47 to 3.05 Å and 2 S at 2.95 to 2.96 Å. One P lies on a 3-fold site of S, with 3 Mo at 2.42 to 2.43 Å. Those two atoms are 3.22 Å apart.", "energy_eV": {"HSE06": -26.424}, "of_which_Kumagai_Oba_correction_eV": 0.386}, {"method": "HSE06", "charge": -4, "stable_for_fermi_levels_eV": null, "net_spin_μB": 0, "structure": "One Cl lies 0.57 Å from a 3-fold site of S, with 3 Mo at 2.49 to 3.14 Å and 6 S at 3.01 to 3.19 Å. One P lies on a 3-fold site of S, with 3 Mo at 2.43 Å. Those two atoms are 3.31 Å apart.", "energy_eV": {"HSE06": -22.253}, "of_which_Kumagai_Oba_correction_eV": 1.652}], "search": {"charges_tried": [-4, -3, -2, -1, 0, 1, 2], "r2SCAN_relaxations_in_the_small_cell": 269, "r2SCAN_relaxations_in_the_main_cell": 29, "HSE06_relaxations": 8}, "host_crystal": {"lattice": "measured (Physical Review B 65, 0921051, 2002), with the atoms relaxed in r²SCAN", "primitive_cell_Å": ["3.1690 0.0000 0.0000", "-1.5845 2.7444 0.0000", "0.0000 0.0000 12.3240"], "atoms_Å": ["Mo 0.0000 1.8296 3.0810", "Mo 1.5845 0.9148 9.2430", "S 0.0000 1.8296 7.6898", "S 1.5845 0.9148 4.6342", "S 1.5845 0.9148 1.5278", "S 0.0000 1.8296 10.7962"], "static_permittivity_in_r2SCAN_xx_yy_zz": [14.9, 14.9, 6.0], "supercells": {"small": {"atoms": 72, "nearest_image_Å": 11}, "main": {"atoms": 120, "nearest_image_Å": 12.7, "matrix": [[4, 0, 0], [0, -1, -1], [3, 5, 0]], "k_point": [0.23, 0.27, 0.25]}, "large": {"atoms": 240, "nearest_image_Å": 17.6}}}, "notes_on_the_results": {"notes_with_values_in_HSE06_unless_they_name_another_method": ["P_S(0) has a state whose carrier is too diffuse for this cell (32% of it is on the far half of the atoms), which isn't counted. As the cell gives it, it would be stable by up to 0.11 eV, so a level near that band may be missing."]}, "run_times": ["search of many r²SCAN relaxations, four at a time, in the small cell, 11 runs (72 atoms): 427 to 1,781 s each on 16 vCPUs (AMD EPYC).", "r²SCAN relaxation, in the main cell, 36 runs: 54 to 468 s each on 8 vCPUs (AMD EPYC, Intel Xeon).", "HSE06 band edges, in the primitive cell (6 atoms): 14 s on 32 vCPUs (AMD EPYC).", "r²SCAN band edges, in the primitive cell, 2 runs (6 atoms): 10 s each on 32 vCPUs (AMD EPYC).", "HSE06 relaxation, in the main cell, 9 runs: 6 to 16 s each on one H100.", "r²SCAN relaxation, in the large cell: 50 s on 32 vCPUs (AMD EPYC).", "r²SCAN relaxation, in the large cell, 3 runs: 5 to 19 s each on one H100."]}